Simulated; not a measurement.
{"formula": "VFeAs2", "space_group": "Pmn2_1", "property": "magnetic ground state among collinear orders", "method": {"name": "r²SCAN", "program": "dft", "known_error": "On metals of V to Ni other than oxides and halides in our tests, it told rightly whether a magnet has a net moment or is an antiferromagnet in 82 of 96, made strong magnets' net moments 14% too large on average, and gave moments to 13 of 22 that have no magnetic order. Its competing phases and elements may have used any of our builds. Put on one zero, their energies agreed within 0.13 meV per atom in nine of ten, but about one magnetic run in fifty ended in another state."}, "notes": ["The moments are spins alone, and a site's is that within a sphere whose radius is about 0.4 of its atom's shortest bond.", "A label such as As1 counts that element's sites, in the structure's order.", "Moments that are too large can reverse the polarisation's sign, as they do in iron.", "r²SCAN puts the magnetic metals Cr, Fe and Co too low in energy beside many of their compounds, so one that has been made can seem unstable, most of all where that element is among its competing phases.", "In our tests r²SCAN made most magnetic metals' net moments too large, a few by over half. A weak moment can be several times too large, and even a large one may not be real."], "caution": "Some of these results are doubtful; see the notes after them.", "values": {"magnetic_order": "ferromagnetic", "kind_of_order_is_decided_in_this_method": true, "net_moment_μB_per_formula_unit": 3.05, "magnetisation_T": 0.6, "site_moments_μB": {"V": 1.04, "Fe": 2.17, "As1": -0.1, "As2": -0.12}, "spin_polarisation_at_fermi_level_percent": -53, "list_of_orders": [{"order": "parallel spins", "energy_meV_per_magnetic_atom": 0}, {"order": "spins opposed in none of the Fe–V pairs at 2.89 Å, 1/6 at 2.95 Å and half at 6.20 Å", "energy_meV_per_magnetic_atom": 31}, {"order": "spins opposed in none of the Fe–V pairs at 2.89 Å, 2/3 at 2.95 Å and none at 6.20 Å", "energy_meV_per_magnetic_atom": 35}, {"order": "spins opposed in none of the Fe–V pairs at 2.89 Å, 1/3 at 2.95 Å and all at 6.20 Å", "energy_meV_per_magnetic_atom": 40}, {"order": "spins opposed in all of the Fe–V pairs at 2.89 Å, 2/3 at 2.95 Å and all at 6.20 Å", "energy_meV_per_magnetic_atom": 49}, {"order": "Fe opposed to V (spins opposed in all of the Fe–V pairs at 2.89 Å, all at 2.95 Å and all at 6.20 Å)", "energy_meV_per_magnetic_atom": 97}]}, "structure": {"cell": {"a": 3.379, "b": 5.675, "c": 6.216}, "sites": [["V", "2a", 0, 0.2444, 0], ["Fe", "2a", 0, 0.7505, 0.1101], ["As", "2a", 0, 0.0578, 0.3779], ["As", "2a", 0, 0.5404, 0.7215]], "relaxed_in": "r²SCAN", "starting_structure": "a calculated one from the Open Quantum Materials Database"}, "ground_state": {"method": "r²SCAN", "program": "dft", "energy_above_hull_meV_per_atom": 26}, "notes_on_the_results": {"notes": ["By their coarse meshes of k-points, the list's energies can be several meV off.", "The polarisation is averaged over about 0.1 eV, and is negative since it favours the minority spin.", "This is the lowest state found from 23 collinear starts. The list's distances and energies, per V or Fe atom, are from rougher runs with fewer k-points, on the structure relaxed from parallel spins. With the two compared states relaxed and with the full k-points, the best other state (spins opposed in none of the pairs at 2.89 Å, 2/3 at 2.95 Å and none at 6.20 Å) lies 20 meV per V or Fe atom higher. The list leaves out further states, from +42 up."]}}